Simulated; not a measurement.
{"title": "NH₃(g) + CH₃* → NH₂* + CH₄(g), at a surface Ga atom on GaN(10-10), with one In atom in the nearest like top site that isn't bonded to the site", "sort": "exchange with a surface group", "process": "epitaxy on GaN from the vapour, or its doping, pretreatment or contamination", "equation": "NH₃(g) + CH₃* → NH₂* + CH₄(g)", "surface": "GaN(10-10), with one In atom in the nearest like top site that isn't bonded to the site: the unreconstructed m-plane. It is clean but for the reacting site. The site is two bonded surface atoms (Ga and N), of which the first bears CH₃ and the second H. The step takes place at the first of those two atoms. In the equation, * marks a group on the surface.", "molecules": ["ammonia"], "series": [{"series": "exchange with a surface group, as a guest atom changes (reaction: NH₃(g) + CH₃* → NH₂* + CH₄(g); crystal: GaN; face: (10-10); cover of the other sites: none; other atom's group: H; at a surface Ga atom)", "what_changes": "a guest atom", "here": "with one In atom in the nearest like top site that isn't bonded to the site"}], "method": {"slab": "The slab has 6 atomic layers, and was built at the bulk's r²SCAN+rVV10 lattice constants. Its lowest two layers are held, as is the underside's ending of H. The top's reconstruction and cover were chosen, and weren't tested against others. For this record DFT relaxed all but the 48 held atoms of the slab's 117 (Ga₄₇InCH₂₀N₄₈), in a periodic cell of 12.71 by 10.35 Å at 90° (1.32 nm²) that is 25 Å high.", "dft": "Plane-wave PAW DFT in our DFT code, with a cutoff of 510 eV (around which the plane waves fade out), a 2×2 mesh of k-points shifted from Γ by 0.5 and 0.5 of a step, Gaussian smearing of 0.02 eV and a dipole correction. Each gas is one molecule in a box, at the same cutoff. Structures were converged on r²SCAN+rVV10's own forces, to 0.03 eV/Å unless a doubt says otherwise, by our optimiser, in which a learned potential only chooses the next point. Each energy is then a single point with a search for lower electronic states, magnetic ones included. The values in HSE06-D3(BJ), rev-vdW-DF2, RPBE and ωB97M-V are such single points on r²SCAN+rVV10's structures, and not those methods' own minima or saddles. RPBE has no dispersion term, so can put a state that dispersion binds, as it does a large adsorbed molecule, far too high.", "search": "Paths were searched with the potential PET-MAD (PET-MAD-S 1.6, learned from r²SCAN without spin), with D3(BJ) added. From 1 choice of reacting atoms it relaxed 100 poses with the bonds half made, tried to climb from 8 of them to saddles, and drove the bonds from 10 other starts, and found 8 paths, repeats included. 3 of the lowest paths were then tried in DFT. The record gives one that runs downhill from the gas if there is one, and otherwise the lowest, preferring those without side reactions. Each saddle has a negative curvature in DFT, and was followed down on both sides. A lower path, or another reaction altogether, may exist. Any barrier between the gas and the path's start wasn't searched for in DFT.", "zero_point_terms": "They are harmonic, from the vibrations of 13 atoms at and around the reacting bonds, with all the others held. Each is for r²SCAN+rVV10's own states, and needn't suit a method whose value is between others.", "warnings": "The optimiser's points go through the program's interface for dynamics, which can warn of a trajectory's energy whenever the search jumps to an unrelated structure. A real change of electronic state at a given structure shows against its single point, and is then listed as a doubt."}, "known_errors": ["This sort of step hasn't been checked against measurements. Where 17 of our saddles' energies from the gas were set against experiments, mostly for small molecules on silicon and metals, r²SCAN+rVV10 was off by 0.38 eV on average (70% of their mean size), and too low in 16. On the same structures the error was 0.30 eV (55%) in rev-vdW-DF2, 0.28 eV (51%) in RPBE.", "In 94 random steps of this kind, a second search with two to four times the tries found a path more than 0.1 eV lower, or one with no barrier, in 6, where barriers averaged 1.0 eV. Six slower ones hadn't ended, and neither search can find a mechanism that wasn't among its routes.", "On our structures, mostly of non-metals, VASP's single points repeated 133 of r²SCAN+rVV10's barriers to 0.008 eV on average (1% of their mean size), and 159 reaction energies to 0.012 eV (1%). A finer k-mesh moved such values by under 0.01 eV on average (under 1%), and by 0.17 eV at most.", "Energies are electronic ones, extrapolated to no smearing, with no zero-point, thermal or entropy terms and no spin–orbit coupling. They hold for this slab and coverage, and the slab's size wasn't varied for this case."], "doubts": ["Some of these results are doubtful; see the notes after them."], "reacting_bonds": {"site_and_mechanism": "the molecule's H atom bonds to the surface group's C atom, and the rest of the molecule stays on the surface", "bonds_to_form": ["H119–C114"], "bonds_to_break": ["N118–H119", "Ga2–C114"], "pairs_that_the_search_drew_together": ["N118–Ga2"]}, "outcome": "Three saddles were found on the path.", "values": [{"quantity": "barrier", "definition": "The energy of saddle 2 less that of the adsorbed complex. It's the path's largest rise from a minimum to a later saddle. The path itself starts 0.40 eV above the latter, and no barrier between those two was calculated. In RPBE, another of the path's saddles or minima gives a larger value, which is the one given.", "eV": {"r²SCAN+rVV10": 1.56, "HSE06-D3(BJ)": 1.54, "rev-vdW-DF2": 1.44, "RPBE": 1.22, "ωB97M-V": 1.47}, "agreement": "The slab's 4 methods with dispersion span 0.12 eV, or 8% of r²SCAN+rVV10's value.", "zero_point_term_to_add_eV": {"r²SCAN+rVV10": -0.06}}, {"quantity": "saddle's energy from the gas", "definition": "The energy of saddle 2 less that of the reactants apart. It's negative where the saddle lies below the gas's level. In RPBE, another of the path's saddles or minima gives a larger value, which is the one given.", "eV": {"r²SCAN+rVV10": -0.1, "HSE06-D3(BJ)": -0.11, "rev-vdW-DF2": -0.06, "RPBE": 0.25, "ωB97M-V": -0.16}, "agreement": "The slab's 4 methods with dispersion agree on the sign, and span 0.10 eV. RPBE, without dispersion, has the opposite sign to r²SCAN+rVV10.", "zero_point_term_to_add_eV": {"r²SCAN+rVV10": 0.07}}, {"quantity": "reverse barrier, out of an earlier well", "definition": "The energy of saddle 2 less that of intermediate 2. It's the largest such rise on the way back from the path's end. In RPBE, another of the path's saddles or minima gives a larger value, which is the one given. Intermediate 2 comes before the step's own change is complete, and from the path's end back to it the largest rise is only 0.85 eV in r²SCAN+rVV10.", "eV": {"r²SCAN+rVV10": 1.42, "HSE06-D3(BJ)": 1.41, "rev-vdW-DF2": 1.31, "RPBE": 1.16, "ωB97M-V": 1.39}, "agreement": "The slab's 4 methods with dispersion span 0.11 eV, or 8% of r²SCAN+rVV10's value.", "zero_point_term_to_add_eV": {"r²SCAN+rVV10": -0.05}}, {"quantity": "adsorption energy", "definition": "The energy of the adsorbed complex less that of the reactants apart. It's negative where the gas binds, before it reacts. Only places near the reacting sites were searched.", "eV": {"r²SCAN+rVV10": -1.66, "HSE06-D3(BJ)": -1.64, "rev-vdW-DF2": -1.5, "RPBE": -0.97, "ωB97M-V": -1.63}, "agreement": "The slab's 4 methods with dispersion agree on the sign, and span 0.16 eV, or 10% of r²SCAN+rVV10's value. RPBE, without dispersion, has the same sign as r²SCAN+rVV10.", "zero_point_term_to_add_eV": {"r²SCAN+rVV10": 0.13}}, {"quantity": "reaction energy", "definition": "The energy of the products apart less that of the reactants apart. It's negative where the step releases energy. The surface after was relaxed from this path's end, and may not be in its lowest form.", "eV": {"r²SCAN+rVV10": -0.97, "HSE06-D3(BJ)": -0.86, "rev-vdW-DF2": -0.91, "RPBE": -0.87, "ωB97M-V": -0.94}, "agreement": "The slab's 4 methods with dispersion agree on the sign, and span 0.11 eV, or 11% of r²SCAN+rVV10's value. RPBE, without dispersion, has the same sign as r²SCAN+rVV10.", "zero_point_term_to_add_eV": {"r²SCAN+rVV10": 0.04}}, {"quantity": "reaction energy before anything leaves", "definition": "The energy of the path's end less that of the reactants apart.", "eV": {"r²SCAN+rVV10": -1.25, "HSE06-D3(BJ)": -1.15, "rev-vdW-DF2": -1.11, "RPBE": -0.75, "ωB97M-V": -1.24}, "agreement": "The slab's 4 methods with dispersion agree on the sign, and span 0.14 eV, or 11% of r²SCAN+rVV10's value. RPBE, without dispersion, has the same sign as r²SCAN+rVV10.", "zero_point_term_to_add_eV": {"r²SCAN+rVV10": 0.07}}, {"quantity": "desorption energy of what leaves", "definition": "The energy of the products apart less that of the path's end. It includes the surface's relaxation afterwards, and no barrier to it was searched for.", "eV": {"r²SCAN+rVV10": 0.28, "HSE06-D3(BJ)": 0.29, "rev-vdW-DF2": 0.2, "RPBE": -0.12, "ωB97M-V": 0.31}, "agreement": "The slab's 4 methods with dispersion agree on the sign, and span 0.11 eV, or 39% of r²SCAN+rVV10's value. RPBE, without dispersion, has the opposite sign to r²SCAN+rVV10.", "zero_point_term_to_add_eV": {"r²SCAN+rVV10": -0.04}}], "rate_constants": {"about": "log₁₀ of rates in s⁻¹ over one saddle at one site, by harmonic transition-state theory. Each takes its method's energies, and r²SCAN+rVV10's quantum vibrations of the atoms that the zero-point terms cover, with those under 50 cm⁻¹ raised to that. The spread is that of the methods with dispersion. It isn't the whole error, since tunnelling, other paths, anharmonic motion and the other atoms' entropy are left out. None is given where a barrier is too low for the theory, or from a molecule that the method binds by under 3kT. They haven't been checked against measurements, and aren't rates of growth or etching.", "tables": [{"of": "From the gas over saddle 2. It's for a free site and an ideal gas at 1 Torr, and holds while adsorbed molecules mostly desorb again. None is given where they would mostly fill the site. In RPBE another saddle or minimum gives a larger rise, so there the step is probably slower.", "rates": [{"celsius": 700, "log10_per_second": {"r²SCAN+rVV10": 3.1, "HSE06-D3(BJ)": 3.1, "rev-vdW-DF2": 2.9, "RPBE": 1.7, "ωB97M-V": 3.4}, "spread_in_decades": 0.5}, {"celsius": 900, "log10_per_second": {"r²SCAN+rVV10": 3.2, "HSE06-D3(BJ)": 3.2, "rev-vdW-DF2": 3.0, "RPBE": 2.0, "ωB97M-V": 3.4}, "spread_in_decades": 0.4}, {"celsius": 1100, "log10_per_second": {"r²SCAN+rVV10": 3.2, "HSE06-D3(BJ)": 3.3, "rev-vdW-DF2": 3.1, "RPBE": 2.2, "ωB97M-V": 3.5}, "spread_in_decades": 0.4}]}, {"of": "From the adsorbed complex over saddle 2. The molecule can desorb instead, so this doesn't rank gases by how readily they react. In RPBE another saddle or minimum gives a larger rise, so there the step is probably slower.", "rates": [{"celsius": 700, "log10_per_second": {"r²SCAN+rVV10": 6.5, "HSE06-D3(BJ)": 6.6, "rev-vdW-DF2": 7.1, "RPBE": 8.6, "ωB97M-V": 7.0}, "spread_in_decades": 0.6}, {"celsius": 900, "log10_per_second": {"r²SCAN+rVV10": 7.9, "HSE06-D3(BJ)": 8.0, "rev-vdW-DF2": 8.4, "RPBE": 9.7, "ωB97M-V": 8.3}, "spread_in_decades": 0.5}, {"celsius": 1100, "log10_per_second": {"r²SCAN+rVV10": 8.9, "HSE06-D3(BJ)": 8.9, "rev-vdW-DF2": 9.3, "RPBE": 10.4, "ωB97M-V": 9.2}, "spread_in_decades": 0.4}]}, {"of": "Backwards from intermediate 2 over saddle 2. In RPBE another saddle or minimum gives a larger rise, so there the step is probably slower.", "rates": [{"celsius": 700, "log10_per_second": {"r²SCAN+rVV10": 6.9, "HSE06-D3(BJ)": 6.9, "rev-vdW-DF2": 7.5, "RPBE": null, "ωB97M-V": 7.0}, "spread_in_decades": 0.6}, {"celsius": 900, "log10_per_second": {"r²SCAN+rVV10": 8.2, "HSE06-D3(BJ)": 8.2, "rev-vdW-DF2": 8.6, "RPBE": null, "ωB97M-V": 8.3}, "spread_in_decades": 0.4}, {"celsius": 1100, "log10_per_second": {"r²SCAN+rVV10": 9.1, "HSE06-D3(BJ)": 9.1, "rev-vdW-DF2": 9.5, "RPBE": null, "ωB97M-V": 9.2}, "spread_in_decades": 0.4}]}]}, "notes": ["The first search's path had its top at -0.10 eV from the reactants apart in r²SCAN+rVV10, and a saddle at which none of the step's bonds was clearly changing. So the search was repeated from another seed. That gave a path whose saddles and end reach -0.10 eV, and whose last energy, with any further reactions, is -0.97 eV. It was less sound or not clearly better, so this record gives the first. The first's last energy is -0.97 eV."], "states": {"about": "All of these are r²SCAN+rVV10's, unless a key names another method. An atom's number is its place in the cell, and a bonded neighbour is any atom within about 1.3 times the sum of the covalent radii, which at a saddle can be a mere contact. Energies count from the surface before the step, with any arriving gas far away. An imaginary wavenumber is from DFT's curvature along a direction that the optimiser's model gave, so its size is a lower limit. Stiff vibrations are the harmonic ones above 1300 cm⁻¹, of the atoms around the reacting bonds alone. A slab's gap and edges are those of the whole thin slab at its k-points, surface states and underside included, so they aren't the material's own. Those points omit Γ, so they can overstate even the slab's gap, and serve only to compare states. Where a molecule has no bound empty level, its LUMO is a state of its box. The dipole is the whole cell's, and is positive where its positive end is on top.", "in_order": [{"state": "the surface before the step", "is": "a minimum", "lengths_Å": {"Ga2–C114": 1.96}, "stiff_vibrations_per_cm": [1451, 1457, 3004, 3075, 3123, 3447], "bonded_neighbours_Å": {"Ga2": "N22 1.95, N23 1.96, N6 1.99, C114 1.96", "C114": "H115 1.09, H116 1.09, H117 1.10, Ga2 1.96"}, "bader_charges_e": {"Ga2": 1.57, "C114": -0.42}, "gap_eV": {"r²SCAN+rVV10": 2.27, "HSE06-D3(BJ)": 3.05}, "band_edges_from_the_vacuum_eV": {"r²SCAN+rVV10": {"highest_filled": -5.7, "lowest_empty": -3.43}, "HSE06-D3(BJ)": {"highest_filled": -6.12, "lowest_empty": -3.06}}, "dipole_e_Å": 0.31}, {"state": "the arriving gas", "is": "a molecule of NH₃", "lengths_Å": {"N118–H119": 1.01}, "stiff_vibrations_per_cm": [1670, 1671, 3473, 3592, 3595], "bonded_neighbours_Å": {"N118": "H119 1.01, H120 1.01, H121 1.01", "H119": "N118 1.01"}, "bader_charges_e": {"N118": -1.05, "H119": 0.35}, "homo_lumo_gap_eV": {"r²SCAN+rVV10": 6.23, "HSE06-D3(BJ)": 6.76}}, {"state": "the adsorbed complex", "is": "a minimum off the path, the lowest that was found with the gas whole, which may lie at another site", "energy_eV": -1.66, "lengths_Å": {"N118–H119": 1.02, "N118–Ga3": 2.04, "H121–N15": 1.88}, "bonded_neighbours_Å": {"Ga3": "N7 1.86, N23 1.93, N24 1.94, N118 2.04", "N15": "Ga11 1.82, Ga20 1.91, Ga19 1.92", "N118": "H120 1.01, H119 1.02, H121 1.05, Ga3 2.04", "H119": "N118 1.02", "H121": "N118 1.05"}, "bader_charges_e": {"Ga3": 1.67, "N15": -1.6, "N118": -1.2, "H119": 0.41, "H121": 0.48, "sum over the atoms from the gas": 0.1}, "gap_eV": {"r²SCAN+rVV10": 2.19, "HSE06-D3(BJ)": 2.99}, "dipole_e_Å": 0.74, "other_bonds_since_the_reactants": "Ga3–N118 formed"}, {"state": "the path's start", "is": "a minimum", "energy_eV": -1.26, "lengths_Å": {"H119–C114": 4.75, "N118–H119": 1.02, "Ga2–C114": 1.97, "N118–Ga2": 5.09}, "other_bonds_since_the_reactants": "Ga10–N118 formed"}, {"state": "saddle 1", "is": "a saddle", "energy_eV": -0.31, "lengths_Å": {"H119–C114": 4.52, "N118–H119": 1.02, "Ga2–C114": 2.39, "N118–Ga2": 5.12}, "angles_deg": {"N118–H119–C114": 129, "Ga2–C114–H119": 80}, "imaginary_wavenumber_per_cm": 257, "bonded_neighbours_Å": {"Ga2": "N22 1.86, N23 1.92, N6 1.93, C114 2.39", "C114": "H117 1.09, H115 1.10, H116 1.11, Ga2 2.39, In1 2.40", "N118": "H121 1.02, H119 1.02, H120 1.02, Ga10 2.10", "H119": "N118 1.02"}, "bader_charges_e": {"Ga2": 1.64, "C114": -0.49, "N118": -1.14, "H119": 0.41}, "gap_eV": {"r²SCAN+rVV10": 2.55, "HSE06-D3(BJ)": 3.33}, "dipole_e_Å": 0.98, "other_bonds_since_the_reactants": "In1–C114 and Ga10–N118 formed"}, {"state": "intermediate 1", "is": "a minimum", "energy_eV": -0.9, "lengths_Å": {"H119–C114": 5.4, "N118–H119": 1.02, "Ga2–C114": 4.18, "N118–Ga2": 5.19}, "other_bonds_since_the_reactants": "In1–C114 and Ga10–N118 formed"}, {"state": "saddle 2", "is": "a saddle", "energy_eV": -0.1, "lengths_Å": {"H119–C114": 3.21, "N118–H119": 1.02, "Ga2–C114": 4.41, "N118–Ga2": 3.48}, "angles_deg": {"N118–H119–C114": 88, "Ga2–C114–H119": 57}, "imaginary_wavenumber_per_cm": 49, "bonded_neighbours_Å": {"Ga2": "N22 1.83, N23 1.87, N6 1.89", "C114": "H115 1.09, H117 1.09, H116 1.09, In1 2.16", "N118": "H121 1.01, H120 1.01, H119 1.02", "H119": "N118 1.02"}, "bader_charges_e": {"Ga2": 1.6, "C114": -0.36, "N118": -1.11, "H119": 0.39}, "gap_eV": {"r²SCAN+rVV10": 2.36, "HSE06-D3(BJ)": 3.19}, "dipole_e_Å": 0.54, "other_bonds_since_the_reactants": "In1–C114 formed"}, {"state": "intermediate 2", "is": "a minimum", "energy_eV": -1.52, "lengths_Å": {"H119–C114": 2.42, "N118–H119": 1.02, "Ga2–C114": 4.14, "N118–Ga2": 2.03}, "bonded_neighbours_Å": {"Ga2": "N22 1.88, N23 1.91, N6 1.93, N118 2.03", "C114": "H116 1.09, H115 1.09, H117 1.09, In1 2.17", "N118": "H120 1.01, H119 1.02, H121 1.06, Ga2 2.03", "H119": "N118 1.02"}, "bader_charges_e": {"Ga2": 1.69, "C114": -0.38, "N118": -1.21, "H119": 0.42}, "gap_eV": {"r²SCAN+rVV10": 2.31, "HSE06-D3(BJ)": 3.12}, "dipole_e_Å": 0.7, "other_bonds_since_the_reactants": "In1–C114 formed"}, {"state": "saddle 3", "is": "a saddle", "energy_eV": -0.41, "lengths_Å": {"H119–C114": 1.33, "N118–H119": 1.45, "Ga2–C114": 3.97, "N118–Ga2": 1.92}, "angles_deg": {"N118–H119–C114": 163, "Ga2–C114–H119": 17}, "imaginary_wavenumber_per_cm": 1170, "bonded_neighbours_Å": {"Ga2": "N22 1.91, N118 1.92, N23 1.93, N6 1.95", "C114": "H117 1.09, H116 1.09, H115 1.10, H119 1.33, In1 2.38", "N118": "H120 1.01, H121 1.02, Ga2 1.92", "H119": "C114 1.33"}, "bader_charges_e": {"Ga2": 1.7, "C114": -0.41, "N118": -1.26, "H119": 0.36}, "gap_eV": {"r²SCAN+rVV10": 2.59, "HSE06-D3(BJ)": 3.42}, "dipole_e_Å": 0.66, "other_bonds_since_the_reactants": "In1–C114 formed"}, {"state": "the path's end", "is": "a minimum", "energy_eV": -1.25, "lengths_Å": {"H119–C114": 1.09, "N118–H119": 3.22, "Ga2–C114": 5.79, "N118–Ga2": 1.99}, "bonded_neighbours_Å": {"Ga2": "N22 1.90, N23 1.94, N6 1.95, N118 1.99", "C114": "H116 1.09, H115 1.09, H117 1.09, H119 1.09", "N118": "H120 1.02, H121 1.02, Ga2 1.99, In1 2.36", "H119": "C114 1.09"}, "bader_charges_e": {"Ga2": 1.69, "C114": -0.04, "N118": -1.27, "H119": -0.01}, "gap_eV": {"r²SCAN+rVV10": 2.53, "HSE06-D3(BJ)": 3.35}, "dipole_e_Å": 0.71, "other_bonds_since_the_reactants": "In1–N118 formed"}, {"state": "the surface after the step", "is": "a minimum", "lengths_Å": {"N118–Ga2": 1.99}, "stiff_vibrations_per_cm": [1558, 3438, 3455, 3546], "bonded_neighbours_Å": {"Ga2": "N22 1.90, N23 1.94, N6 1.95, N118 1.99", "N118": "H120 1.01, H121 1.02, Ga2 1.99, In1 2.35"}, "bader_charges_e": {"Ga2": 1.69, "N118": -1.27}, "gap_eV": {"r²SCAN+rVV10": 2.48, "HSE06-D3(BJ)": 3.28}, "band_edges_from_the_vacuum_eV": {"r²SCAN+rVV10": {"highest_filled": -5.21, "lowest_empty": -2.74}, "HSE06-D3(BJ)": {"highest_filled": -5.64, "lowest_empty": -2.35}}, "dipole_e_Å": 0.61, "other_bonds_since_the_reactants": "In1–N118 formed"}, {"state": "the leaving gas", "is": "a molecule of CH₄", "lengths_Å": {"H119–C114": 1.09}, "bonded_neighbours_Å": {"C114": "H119 1.09, H117 1.09, H116 1.09, H115 1.09", "H119": "C114 1.09"}, "bader_charges_e": {"C114": 0.02, "H119": -0.01}, "homo_lumo_gap_eV": {"r²SCAN+rVV10": 9.74, "HSE06-D3(BJ)": 10.18}}]}, "structures": {"about": "Positions in Å of the reacting groups and the atoms that hold them, with the vacuum along +z. The slab is periodic in its plane, so two bonded atoms may be printed a cell apart. The minima and saddles are r²SCAN+rVV10's.", "the path's start": "In1 1.61 2.67 13.92; Ga2 4.81 2.51 14.02; N6 4.77 4.49 13.85; Ga10 4.77 -2.49 13.77; N22 3.30 1.89 12.97; N23 6.36 1.92 12.99; C114 4.75 2.04 15.93; H115 3.94 1.33 16.11; H116 5.67 1.54 16.23; H117 4.60 2.91 16.57; N118 4.69 7.28 15.78; H119 3.88 6.71 16.03; H120 4.61 8.18 16.24; H121 5.52 6.81 16.14", "saddle 1": "In1 1.76 2.63 14.18; Ga2 4.67 2.54 13.78; N6 4.75 4.47 13.86; Ga10 4.76 -2.47 13.77; N22 3.23 1.86 12.81; N23 6.33 1.92 13.05; C114 3.46 2.17 15.81; H115 2.89 1.33 16.23; H116 4.46 1.69 15.79; H117 3.50 2.98 16.53; N118 4.61 7.26 15.77; H119 3.80 6.68 15.96; H120 4.49 8.14 16.26; H121 5.43 6.79 16.16", "saddle 2": "In1 1.55 2.60 14.36; Ga2 4.77 2.62 13.59; N6 4.78 4.50 13.83; Ga10 4.76 -2.42 13.60; N22 3.19 1.90 13.00; N23 6.38 1.91 12.99; C114 1.41 1.63 16.28; H115 0.59 0.91 16.23; H116 2.32 1.07 16.48; H117 1.22 2.34 17.08; N118 3.75 3.97 16.63; H119 2.91 4.47 16.32; H120 4.19 4.54 17.35; H121 3.43 3.12 17.08", "saddle 3": "In1 1.62 2.63 14.14; Ga2 4.78 2.54 13.90; N6 4.77 4.49 13.87; Ga10 4.77 -2.42 13.60; N22 3.25 1.90 12.95; N23 6.36 1.92 12.99; C114 1.75 1.74 16.34; H115 0.69 1.68 16.06; H116 1.97 0.71 16.64; H117 1.79 2.43 17.19; N118 4.42 1.92 15.68; H119 2.98 1.91 15.85; H120 4.88 2.39 16.45; H121 4.68 0.93 15.71", "the path's end": "In1 1.73 2.61 14.15; Ga2 4.69 2.54 13.89; N6 4.76 4.49 13.86; Ga10 4.76 -2.42 13.60; N22 3.25 1.88 12.83; N23 6.33 1.93 13.06; C114 -0.38 1.67 16.53; H115 -1.08 1.05 15.96; H116 -0.61 1.58 17.59; H117 -0.45 2.72 16.26; N118 3.60 2.16 15.51; H119 0.62 1.27 16.36; H120 3.75 2.68 16.36; H121 3.66 1.17 15.74"}, "notes_on_the_results": {"doubts": ["The path's start lies 0.40 eV above the adsorbed complex. No path up to it was converged, so a higher saddle may lie there. Or a much easier way may start from that complex.", "At saddle 2 none of the step's own bonds is clearly forming or breaking: each is either well beyond a bond's length or little changed by the unstable mode, in which H120 moves most. So it's either a very loose saddle or that of another motion on the way, such as a group's turning. Values that rest on it are this path's, and a better path may lie lower.", "In the adsorbed complex, from which the barrier counts, the gas is bonded to Ga3 and not to the reacting site. It binds there by 1.66 eV in r²SCAN+rVV10, so much of that value may be its release, and not the reaction's own barrier."]}, "run_times": ["relaxations with the learned potential PET-MAD and D3(BJ) (117 atoms): 33 s on 8 vCPUs (AMD EPYC).", "search for the step's paths with the learned potential PET-MAD and D3(BJ), 2 runs (121 atoms): 3,785 to 7,452 s each on 16 vCPUs (AMD EPYC).", "r²SCAN+rVV10 relaxation in our DFT code, with the learned potential PET-MAD choosing the steps, 8 runs (116 to 121 atoms): 68 to 289 s each on 16 vCPUs (AMD EPYC, AMD EPYC 9755, Intel Xeon).", "r²SCAN+rVV10 single point in our DFT code, with a search for lower electronic states, 24 runs (116 to 121 atoms): 106 to 661 s each on 16 vCPUs (AMD EPYC, Intel Xeon, Intel Xeon 6975P-C).", "r²SCAN+rVV10 relaxation of a molecule in our DFT code, with the learned potential PET-MAD choosing the steps, 3 runs (4 to 5 atoms): 12 to 47 s each on 8 vCPUs (AMD EPYC, Intel Xeon).", "r²SCAN+rVV10 single point of a molecule in our DFT code, with a search for lower electronic states, 3 runs (4 to 5 atoms): 13 to 23 s each on 8 vCPUs (AMD EPYC).", "r²SCAN+rVV10 search for saddles and their ends in our DFT code, with the learned potential PET-MAD choosing the steps, 2 runs (121 atoms): 2,263 to 2,325 s each on 16 vCPUs (AMD EPYC).", "rev-vdW-DF2 single point of a molecule in our DFT code, with a search for lower electronic states, 3 runs (4 to 5 atoms): 10 to 21 s each on 8 vCPUs (AMD EPYC, Intel Xeon).", "RPBE single point of a molecule in our DFT code, with a search for lower electronic states, 3 runs (4 to 5 atoms): 6 to 8 s each on 8 vCPUs (AMD EPYC).", "HSE06-D3(BJ) single point of a molecule in our DFT code, with a search for lower electronic states, 3 runs (4 to 5 atoms): 11 to 41 s each on 8 vCPUs (AMD EPYC, Intel Xeon).", "ωB97M-V single point of a molecule in our DFT code, with a search for lower electronic states, 3 runs (4 to 5 atoms): 31 to 99 s each on 8 vCPUs (AMD EPYC, Intel Xeon).", "rev-vdW-DF2 single point in our DFT code, with a search for lower electronic states, 3 runs (117 to 121 atoms): 120 to 193 s each on 16 vCPUs (AMD EPYC, Intel Xeon).", "RPBE single point in our DFT code, with a search for lower electronic states, 3 runs (117 to 121 atoms): 79 to 118 s each on 16 vCPUs (AMD EPYC).", "HSE06-D3(BJ) single point in our DFT code, with a search for lower electronic states (117 atoms): 1,220 s on 16 vCPUs (AMD EPYC).", "ωB97M-V single point in our DFT code, with a search for lower electronic states (117 atoms): 3,680 s on 16 vCPUs (AMD EPYC).", "rev-vdW-DF2 single points on 6 structures in our DFT code, with a search for lower electronic states, 2 runs (121 atoms): 574 to 1,136 s each on 16 vCPUs (AMD EPYC, Intel Xeon).", "RPBE single points on 6 structures in our DFT code, with a search for lower electronic states, 2 runs (121 atoms): 843 to 886 s each on 16 vCPUs (AMD EPYC, Intel Xeon).", "HSE06-D3(BJ) single points on 6 structures in our DFT code, with a search for lower electronic states (121 atoms): 7,986 s on 16 vCPUs (Intel Xeon).", "ωB97M-V single points on 6 structures in our DFT code, with a search for lower electronic states (121 atoms): 19,384 s on 16 vCPUs (AMD EPYC).", "r²SCAN+rVV10 force constants by finite differences in our DFT code, 15 runs (116 to 121 atoms): 785 to 3,615 s each on 16 vCPUs (AMD EPYC, Intel Xeon).", "r²SCAN+rVV10 force constants by finite differences in our DFT code, 3 runs (4 to 5 atoms): 40 to 114 s each on 8 vCPUs (AMD EPYC, Intel Xeon).", "HSE06-D3(BJ) single point in our DFT code, with a search for lower electronic states, 2 runs (121 atoms): 25 to 30 s each on one H100.", "ωB97M-V single point in our DFT code, with a search for lower electronic states, 2 runs (121 atoms): 63 to 68 s each on one H100.", "HSE06-D3(BJ) single points on 6 structures in our DFT code, with a search for lower electronic states (121 atoms): 182 s on one H100.", "ωB97M-V single points on 6 structures in our DFT code, with a search for lower electronic states (121 atoms): 386 s on one H100."]}